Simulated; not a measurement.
{"formula": "BaLaAgO3", "space_group": "P2_1/m", "property": "band gap", "method": {"name": "HSE06, without phonons or spin–orbit coupling, but for the values that name the coupling", "program": "dft"}, "notes": ["HSE06's band edges were sought on its k-mesh, at points where the ground state's bands lie at or near their edges, and where its own levels pointed to a narrower gap. So a place that symmetry doesn't fix is usually taken from those bands, and is only rough.", "Coordinates of k are in the reciprocal axes of the conventional cell."], "structure": {"cell": {"a": 7, "b": 3.85, "c": 9.408, "beta": 104.71}, "sites": [["Ag", "2e", 0.2066, 0.25, 0.0036], ["Ba", "2e", 0.4658, 0.25, 0.6853], ["La", "2e", 0.0314, 0.25, 0.3339], ["O", "2e", 0.151, 0.25, 0.7802], ["O", "2e", 0.299, 0.25, 0.2274], ["O", "2e", 0.799, 0.25, 0.5005]], "relaxed_in": "r²SCAN", "starting_structure": "a calculated one from the Alexandria database"}, "values": {"band_gap_eV": 4.08, "gap_type": "indirect", "valence_top_at": "near k = (0.33, 0.4, −0.5)", "conduction_bottom_at": "Γ", "least_direct_gap_eV": 4.16, "least_direct_gap_at": "Γ", "band_gap_with_spin_orbit_eV": 4.04}, "ground_state": {"method": "r²SCAN", "program": "dft", "energy_above_hull_meV_per_atom": 47, "band_gap_eV": 3.14, "magnetic_order": "none"}, "notes_on_the_results": {"notes": ["The gap with spin–orbit coupling is HSE06's, less the 0.04 eV that the coupling takes from the gap in r²SCAN on this structure."], "on_the_method": {"known_error": "In our tests on crystals other than halides to which it gave 4 to 6 eV, HSE06 missed 14 measured band gaps by 0.4 eV on average, nearly always too narrow, and 28 edges of absorption by as much, either way."}}, "run_times": {"this_property": ["HSE06 single point with band energies (12 atoms, 30 k-points, bands at 8 k-points): 26 s on 16 vCPUs (AMD EPYC).", "r²SCAN+SOC single point with band energies (12 atoms, 36 k-points, with a search for the band edges over many further k-points): 15 s on 16 vCPUs (AMD EPYC).", "Together these used 11 vCPU-minutes.", "Of these, the runs added for a study of the band edges with spin–orbit coupling (methods run: r²SCAN+SOC) used 4.0 vCPU-minutes.", "A calculation may also rest on runs that weren't added for it."]}}